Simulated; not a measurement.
{"film": "amorphous HfSiO₄", "guest": "Mo", "charge": "0", "method": "Plane-wave PAW DFT in our DFT code, at Γ, in fixed periodic cells with one added atom of the guest. Many starts were proposed by a learned potential, and r²SCAN found every structure here, with a cutoff of 330 eV, coarse grids and a held total spin. Energies are single points at those structures, with a free spin and the program's search for lower electronic states, in r²SCAN, r²SCAN+rVV10 and PBEsol at 570 eV, and in HSE06 and DD-PBE0 at 510 eV. (The cutoffs are smooth, and the program's warnings quote their upper ends, 10% higher.) Another method may prefer another site, spin or path than r²SCAN's. DD-PBE0 is PBE0 with 1/ε∞ of exact exchange, here 0.33. A full shell with a wide gap was tested for a magnetic state only in r²SCAN. There is no spin–orbit coupling, and no thermal or zero-point term. A cell's highest filled and lowest empty Kohn–Sham levels are given where they lie at the guest, shifted for its images, which can put them outside the gap.", "cells": "The film is modelled by 6 periodic cells, with no surface, which were chosen from 8 for a low energy, a wide gap and few dangling bonds. First the learned potential PET-MAD-S 1.6 quenched them from the melt at a median rate of about 70 K/ps, with springs to keep hot anions from pairing. r²SCAN, in an earlier build of our DFT code, then aged each by keeping whichever of over 100 local disturbances lowered it, and r²SCAN+rVV10 relaxed it to zero stress. This record uses 3 of them.", "check_against_measurements": "This film and charge haven't been checked. In the method's main check, which it missed, singly charged ions' barriers in SiO₂ and As₂Se₃ were about a quarter too low. Six looser comparisons were from 56% too low to 31% too high, and four disputed or doubtful measurements were missed by factors of 2 to 9.", "known_errors": "Cells' barriers scatter by a median 21% of their mean. A missed chain leaves a barrier too high, and a missed site too low. Searched twice as hard from another seed, 11 barriers under 2.8 eV moved by a mean of 7% (37% at worst). Higher ones are usually too high: 11 moved by a mean of 12% (39% at worst), mostly downwards. The RPA, at r²SCAN's structures, differed from 113 full shells' barriers by a mean of 4%, and VASP's r²SCAN from 14 barriers by 1%. In cells four times as large, 9 barriers at charge +1 moved by a mean of 1.4%, and 3 other saddles weren't found again. Real films have rarer and deeper traps, and other defects, than a few small cells do.", "film_alone": {"atoms_in_a_cell": {"Hf": 18, "O": 72, "Si": 18}, "density_g_per_cm3": 5.52, "r²SCAN_permittivity_at_Γ_as_a_median_of_three_cells": {"static": 8.7, "optical": 3.03}, "gap_at_Γ_eV": {"r²SCAN": 4.81, "r²SCAN+rVV10": 4.77, "PBEsol": 4.25, "HSE06": 5.96, "DD-PBE0": 7.52}}, "definitions": "A cell's barrier is the highest top on the lowest chain of hops found that takes the guest from its lowest site to a site at least 10 Å away, and counts from the lowest site. The search, in r²SCAN, pulled the guest from the low sites in many directions, ran elastic bands between some of them, converged the saddles that mattered, and relaxed to both sides of each. The other methods were run only at the first site and r²SCAN's one or two highest tops, so they can miss their own highest. It's that atom's own barrier, with no field and no other defect. The charge is the whole cell's, and the barrier has no correction for its images. The film's strain energy is that of its atoms as they stand, with the guest taken away, over the untouched film. Its lasting change compares the last site with the first, each emptied and relaxed. Two of the film's atoms count as bonded up to 0.33 Å over their covalent radii's sum, unless both are Si, Ge, B or P and they share two or more N, O or C neighbours. A bond is listed as broken or made only if their distance also changes by over 0.5 Å, and a metal's contacts with metals, Si or Ge aren't listed.", "this_charge's_mean_energy_over_the_stablest_at_mid-gap_eV": {"r²SCAN": 1.96, "HSE06": 2.64}, "mean_barrier_eV": {"r²SCAN": 1.99, "r²SCAN+rVV10": 2.01, "PBEsol": 1.86, "HSE06": 2.01, "DD-PBE0": 2.08}, "methods_spread_percent_of_r²SCAN's": 11, "methods_agree_on_the_cells'_order": false, "rates": {"about": "log₁₀ of the rate a second of such a move, from each method's mean barrier, with an assumed prefactor of 10¹³ a second, no field, and the film and the charge unchanged. An error of 0.2 eV is 1.5 powers of ten at 400 °C.", "100 °C": {"r²SCAN": -13.9, "r²SCAN+rVV10": -14.1, "PBEsol": -12.1, "HSE06": -14.1, "DD-PBE0": -15.1, "r²SCAN's_slowest_and_fastest_cells": [-16.6, -11.7]}, "400 °C": {"r²SCAN": -1.9, "r²SCAN+rVV10": -2.0, "PBEsol": -0.9, "HSE06": -2.0, "DD-PBE0": -2.6, "r²SCAN's_slowest_and_fastest_cells": [-3.4, -0.7]}}, "by_cell": {"cell 1": {"search": "10 paths that a learned potential proposed, 594 pulls (45 of them drawing together atoms of the film that had lost a bond) and 27 bands met 326 sites and 68 converged saddles, in 25,428 force calls, of which the last 4,210 gained little or nothing.", "barrier_eV": {"r²SCAN": 2.19, "r²SCAN+rVV10": 2.21, "PBEsol": 1.49, "HSE06": 2.23, "DD-PBE0": 2.37}, "r²SCAN": {"lowest_site": {"film's_bonds_changed": {"broken": {"Hf–O": 4, "Si–O": 2}, "made": {"Hf–O": 4}}, "neighbours_Å": "O 2.04, O 2.04, O 2.25, O 2.29, Si 2.45", "guest's_Bader_charge_e": 1.49, "cell's_moment_μB": 2.0, "guest's_Hirshfeld_moment_μB": 2.5, "film's_strain_energy_eV": 8.43, "atoms_within_3.6_Å_of_the_guest_xyz": "O 0.30 1.84 -0.84; O -1.45 0.85 1.16; O 1.55 -1.13 -1.17; O 0.02 -2.22 0.57; Si 1.47 0.04 1.96; O -2.91 -1.20 -0.66; O 2.58 -1.20 1.54; Si -1.59 2.29 1.82; O -0.33 -0.54 -3.28; Hf 2.06 -2.68 0.09; Si -0.07 3.35 -0.49; Si 2.74 -0.38 -2.00; O 0.75 -0.38 3.37"}, "highest_top": {"distance_from_the_lowest_site_Å": 7.0, "film's_bonds_changed_since_then": {"broken": {"Hf–O": 4}, "made": {"Hf–O": 2, "Si–O": 1}}, "neighbours_Å": "O 2.14, O 2.21, O 2.28, O 2.53, O 2.54, O 2.60, Hf 2.70, Hf 2.74, Hf 2.96", "guest's_Bader_charge_e": 0.62, "cell's_moment_μB": 0.0, "guest's_Hirshfeld_moment_μB": 0.06, "highest_filled_level": {"over_the_film's_valence_edge_eV": 2.94, "share_on_the_guest": 0.58}, "lowest_empty_level": {"over_the_film's_valence_edge_eV": 4.27, "share_on_the_guest": 0.48}, "film's_strain_energy_eV": 1.47, "atoms_within_3.6_Å_of_the_guest_xyz": "O -1.77 -0.60 -1.05; O 0.36 1.34 -1.72; O -0.89 -1.70 1.22; O 2.44 0.58 -0.37; O 0.99 -2.00 -1.21; O 0.83 1.91 1.55; Hf -1.88 1.48 -1.25; Hf 1.51 -0.29 -2.27; Hf -0.94 -2.60 -0.65; Hf 1.45 2.48 -0.36; Hf 0.89 0.17 2.82; Si -1.93 -1.08 2.30; O -1.05 -0.01 3.13; O 1.46 -1.65 2.49; O -3.11 -0.46 1.35; O -1.16 3.26 -0.56"}, "hops": [{"top_eV": 1.97, "neighbours_at_the_top_Å": "O 2.09, O 2.16, O 2.27, O 2.58", "next_site_eV": 0.74, "neighbours_there_Å": "O 2.11, O 2.14, O 2.35, O 2.42, Hf 3.65", "guest_moves_Å": 1.9, "film's_largest_move_Å": 1.5, "lesser_sites_passed": 1}, {"top_eV": 1.59, "neighbours_at_the_top_Å": "O 2.18, O 2.19, O 2.37, O 2.56, Hf 2.93", "next_site_eV": 0.75, "neighbours_there_Å": "O 2.14, O 2.19, O 2.27, O 2.27, Hf 2.64", "guest_moves_Å": 1.5, "film's_largest_move_Å": 0.9, "lesser_sites_passed": 5}, {"top_eV": 2.19, "neighbours_at_the_top_Å": "O 2.14, O 2.21, O 2.28, O 2.53, O 2.54, O 2.60, Hf 2.70, Hf 2.74, Hf 2.96", "next_site_eV": 0.81, "neighbours_there_Å": "O 2.05, O 2.15, O 2.18, O 2.21, O 2.69, Hf 2.78", "guest_moves_Å": 5.8, "film's_largest_move_Å": 0.7, "lesser_sites_passed": 9}, {"top_eV": 1.97, "top_is": "the highest point of a pull or a band, as no saddle converged", "neighbours_at_the_top_Å": "O 2.06, O 2.12, O 2.14, O 2.17, Hf 2.56, Hf 2.60", "next_site_eV": 0.77, "neighbours_there_Å": "O 2.06, O 2.16, O 2.18, O 2.20, Hf 2.62, O 2.66", "guest_moves_Å": 0.1, "film's_largest_move_Å": 0.9, "lesser_sites_passed": 3}, {"top_eV": 2.05, "neighbours_at_the_top_Å": "O 2.01, O 2.08, O 2.23, O 2.46, O 2.58, Hf 2.82", "next_site_eV": 1.5, "neighbours_there_Å": "O 2.13, O 2.20, O 2.28, O 2.32, Hf 2.65, Hf 2.67", "guest_moves_Å": 3.0, "film's_largest_move_Å": 0.8, "lesser_sites_passed": 3}, {"top_eV": 1.87, "neighbours_at_the_top_Å": "O 2.06, O 2.41, O 2.47, Hf 2.61, O 2.75", "next_site_eV": 1.02, "neighbours_there_Å": "O 2.08, O 2.10, O 2.18, O 2.71", "guest_moves_Å": 4.1, "film's_largest_move_Å": 0.6, "lesser_sites_passed": 4}], "film's_bonds_changed_at_the_end": {"broken": {"Hf–O": 4}, "made": {"Hf–O": 2, "Si–O": 1}}, "lasting_change_in_the_film_eV": -0.01}}, "cell 2": {"search": "560 pulls and 26 bands met 155 sites and 40 converged saddles, in 15,022 force calls, of which the last 3,728 gained little or nothing.", "barrier_eV": {"r²SCAN": 1.94, "r²SCAN+rVV10": 1.93, "PBEsol": 2.18, "HSE06": 2.01, "DD-PBE0": 2.11}, "r²SCAN": {"lowest_site": {"film's_bonds_changed": {"broken": {"Hf–O": 4}, "made": {"Hf–O": 2}}, "neighbours_Å": "O 2.14, O 2.18, O 2.39, Hf 2.83", "guest's_Bader_charge_e": 0.67, "cell's_moment_μB": 4.0, "guest's_Hirshfeld_moment_μB": 3.39, "highest_filled_level": {"over_the_film's_valence_edge_eV": 2.71, "share_on_the_guest": 0.68}, "lowest_empty_level": {"over_the_film's_valence_edge_eV": 4.7, "share_on_the_guest": 0.41}, "film's_strain_energy_eV": 2.42, "atoms_within_3.6_Å_of_the_guest_xyz": "O 0.59 -1.66 1.22; O -0.99 1.33 -1.43; O -0.62 1.39 1.85; Hf -1.71 -0.73 -2.13; Hf 0.70 -2.90 -0.37; O -2.85 0.84 0.64; O 2.26 -1.78 -1.10; Si -2.23 1.01 2.10; O 1.87 2.87 -0.90; Si -1.53 2.83 -1.53"}, "highest_top": {"distance_from_the_lowest_site_Å": 4.9, "film's_bonds_changed_since_then": {"made": {"Hf–O": 1}}, "neighbours_Å": "O 2.23, O 2.34, O 2.53", "guest's_Bader_charge_e": 0.92, "cell's_moment_μB": 4.0, "guest's_Hirshfeld_moment_μB": 4.25, "highest_filled_level": {"over_the_film's_valence_edge_eV": 3.8, "share_on_the_guest": 0.7}, "film's_strain_energy_eV": 1.95, "atoms_within_3.6_Å_of_the_guest_xyz": "O -2.06 -0.73 0.41; O 1.66 -1.42 0.84; O -1.36 1.78 -1.18; O 2.06 0.95 -1.67; O 0.00 0.37 -3.17; Hf -3.08 0.87 -0.46; Si -1.31 1.26 -2.70; Si 1.02 -2.85 1.32; O 3.25 0.63 0.69; O -0.45 -2.73 1.95; O -2.29 -0.05 -2.62; O -1.31 -2.67 -1.84; Si 3.23 -0.93 1.04; Si 3.08 1.60 -0.61"}, "hops": [{"top_eV": 1.89, "neighbours_at_the_top_Å": "O 2.04, O 2.19, O 2.77", "next_site_eV": 1.52, "neighbours_there_Å": "O 2.12, O 2.23, O 2.67", "guest_moves_Å": 4.1, "film's_largest_move_Å": 0.3, "lesser_sites_passed": 2}, {"top_eV": 1.9, "neighbours_at_the_top_Å": "O 2.15, O 2.65, O 2.67", "next_site_eV": 1.74, "neighbours_there_Å": "O 2.21, O 2.29, O 2.62, Hf 3.84", "guest_moves_Å": 2.2, "film's_largest_move_Å": 0.7, "lesser_sites_passed": 1}, {"top_eV": 1.94, "neighbours_at_the_top_Å": "O 2.23, O 2.34, O 2.53", "next_site_eV": 1.15, "neighbours_there_Å": "O 2.12, O 2.35, O 2.53, O 2.79, Hf 2.98", "guest_moves_Å": 1.1, "film's_largest_move_Å": 1.2, "lesser_sites_passed": 1}, {"top_eV": 1.91, "neighbours_at_the_top_Å": "O 2.11, O 2.50, O 2.65, Hf 2.84", "next_site_eV": 1.26, "neighbours_there_Å": "O 2.17, O 2.17", "guest_moves_Å": 2.7, "film's_largest_move_Å": 0.4}, {"top_eV": 1.62, "neighbours_at_the_top_Å": "O 2.13, O 2.75, O 2.80", "next_site_eV": 1.42, "neighbours_there_Å": "O 2.08, O 2.29, O 2.40", "guest_moves_Å": 1.8, "film's_largest_move_Å": 0.5, "lesser_sites_passed": 1}, {"top_eV": 1.65, "neighbours_at_the_top_Å": "O 2.11, O 2.35, O 2.37, O 2.48", "next_site_eV": 0.36, "neighbours_there_Å": "O 2.02, O 2.18, O 2.76, Hf 2.82", "guest_moves_Å": 4.9, "film's_largest_move_Å": 0.8, "lesser_sites_passed": 4}], "film's_bonds_changed_at_the_end": {"broken": {"Hf–O": 3}, "made": {"Hf–O": 1}}, "lasting_change_in_the_film_eV": 0.0}}, "cell 3": {"search": "7 paths that a learned potential proposed, 456 pulls (5 of them drawing together atoms of the film that had lost a bond) and 12 bands met 157 sites and 50 converged saddles, in 13,275 force calls, of which the last 3,693 gained little or nothing.", "barrier_eV": {"r²SCAN": 1.83, "r²SCAN+rVV10": 1.89, "PBEsol": 1.91, "HSE06": 1.8, "DD-PBE0": 1.76}, "r²SCAN": {"lowest_site": {"film's_bonds_changed": {"broken": {"Hf–O": 3, "Si–O": 1}, "made": {"Hf–O": 5, "Si–Si": 1}}, "neighbours_Å": "O 2.10, O 2.15, O 2.19, O 2.27, O 2.56", "guest's_Bader_charge_e": 1.45, "cell's_moment_μB": 4.0, "guest's_Hirshfeld_moment_μB": 3.31, "highest_filled_level": {"over_the_film's_valence_edge_eV": 2.4, "share_on_the_guest": 0.7}, "lowest_empty_level": {"over_the_film's_valence_edge_eV": 4.64, "share_on_the_guest": 0.44}, "film's_strain_energy_eV": 8.19, "atoms_within_3.6_Å_of_the_guest_xyz": "O -0.40 1.19 -1.69; O -1.61 -1.33 -0.51; O 1.12 1.84 0.40; O 0.47 -1.69 1.44; O 0.84 -1.65 -1.77; O 2.98 0.10 1.02; O -3.05 0.59 0.62; Si -3.12 -0.75 -0.25; Hf -0.11 3.11 -0.82; Si 2.71 1.70 0.76; Hf 0.28 0.18 -3.31; Hf -0.89 -2.68 -1.92; O 2.22 0.37 -2.65"}, "highest_top": {"distance_from_the_lowest_site_Å": 9.2, "film's_bonds_changed_since_then": {"broken": {"Hf–O": 5, "Si–Si": 1}, "made": {"Hf–O": 3, "Si–O": 1}}, "neighbours_Å": "O 2.08, O 2.52, O 2.77, O 2.77, Hf 3.19", "guest's_Bader_charge_e": 0.66, "cell's_moment_μB": 4.0, "guest's_Hirshfeld_moment_μB": 3.61, "highest_filled_level": {"over_the_film's_valence_edge_eV": 3.01, "share_on_the_guest": 0.3}, "lowest_empty_level": {"over_the_film's_valence_edge_eV": 4.62, "share_on_the_guest": 0.31}, "film's_strain_energy_eV": 1.91, "atoms_within_3.6_Å_of_the_guest_xyz": "O 1.78 -0.77 0.74; O -0.83 2.38 -0.12; O -1.77 0.20 -2.11; O -2.18 -1.67 -0.40; O -2.27 1.19 1.45; O 0.07 1.84 2.33; Hf 2.64 -0.92 -1.10; Si -1.18 2.38 1.45; O 2.02 0.72 -2.25; Si -1.97 -1.40 -1.98; Hf 0.32 0.38 -3.16; O -0.58 -1.74 -2.83; Hf -2.11 2.19 -1.69"}, "hops": [{"top_eV": 1.74, "neighbours_at_the_top_Å": "O 2.14, O 2.15, O 2.17, O 2.41, O 2.60", "next_site_eV": 0.2, "neighbours_there_Å": "O 2.11, O 2.21, O 2.23, O 2.24", "guest_moves_Å": 4.3, "film's_largest_move_Å": 0.8, "lesser_sites_passed": 4}, {"top_eV": 1.58, "top_is": "the highest point of a pull or a band, as no saddle converged", "neighbours_at_the_top_Å": "O 2.15, O 2.23, O 2.24, O 2.25", "next_site_eV": 0.46, "neighbours_there_Å": "O 2.12, O 2.35, O 2.43, Si 2.61", "guest_moves_Å": 4.7, "film's_largest_move_Å": 1.7, "lesser_sites_passed": 3}, {"top_eV": 1.01, "neighbours_at_the_top_Å": "O 2.15, O 2.39, Si 2.58, O 2.64", "next_site_eV": 0.8, "neighbours_there_Å": "O 2.20, O 2.31, O 2.39, Si 2.66", "guest_moves_Å": 1.9, "film's_largest_move_Å": 0.8, "lesser_sites_passed": 1}, {"top_eV": 1.09, "top_is": "the highest point of a pull or a band, as no saddle converged", "neighbours_at_the_top_Å": "O 2.16, O 2.48, O 2.48, Si 2.60", "next_site_eV": 0.44, "neighbours_there_Å": "O 2.14, O 2.34, O 2.44, Si 2.62", "guest_moves_Å": 1.9, "film's_largest_move_Å": 0.7}, {"top_eV": 0.75, "neighbours_at_the_top_Å": "O 2.07, O 2.43, Si 2.52, O 2.72", "next_site_eV": 0.22, "neighbours_there_Å": "O 2.15, O 2.15, Si 2.48, O 2.54", "guest_moves_Å": 0.5, "film's_largest_move_Å": 1.4, "lesser_sites_passed": 2}, {"top_eV": 1.83, "neighbours_at_the_top_Å": "O 2.08, O 2.52, O 2.77, O 2.77, Hf 3.19", "next_site_eV": 1.34, "neighbours_there_Å": "O 2.14, O 2.16, O 2.58", "guest_moves_Å": 2.5, "film's_largest_move_Å": 0.6, "lesser_sites_passed": 1}], "film's_bonds_changed_at_the_end": {"broken": {"Hf–O": 5, "Si–Si": 1}, "made": {"Hf–O": 3, "Si–O": 1}}, "lasting_change_in_the_film_eV": 0.0}}}, "doubts": ["Some of these results are doubtful; see the notes after them."], "notes_on_the_results": {"doubts": ["At the lowest site in cell 1, in r²SCAN, r²SCAN+rVV10, PBEsol, HSE06 and DD-PBE0, an electron lies in the film, away from the guest.", "At the highest top in cell 1, the state in r²SCAN, r²SCAN+rVV10 and PBEsol has a moment of about 0 μB, but the structure was found with 2.", "At the highest top in cell 1, the program questions the state or energy in HSE06 (uncompensated_moments).", "At the highest top in cell 2, in r²SCAN, r²SCAN+rVV10, PBEsol, HSE06 and DD-PBE0, an electron lies in the film, away from the guest."]}, "run_times": ["further relaxations at one charge, in r²SCAN at the searches' cutoff, in our DFT code, 3 runs (109 atoms): 206 to 226 s each on one H200.", "a stretch of the search for hops, in r²SCAN at the searches' cutoff, in our DFT code, 6 runs (109 atoms): 958 to 4,257 s each on one H200.", "searches for saddles and their ends with a learned potential, and not DFT, 4 runs (109 atoms): 610 to 736 s each on one shared H100.", "saddles from proposed paths, in r²SCAN at the searches' cutoff, in our DFT code, 2 runs (109 atoms): 371 to 823 s each on one H200.", "bands that could complete a lower chain, in r²SCAN at the searches' cutoff, in our DFT code, 2 runs (109 atoms): 85 to 136 s each on one H100.", "single points in r²SCAN, with the search for lower states, in our DFT code, 10 runs (108 to 109 atoms): 132 to 1,240 s each on 8 vCPUs (AMD EPYC, AMD EPYC 9755).", "single points in r²SCAN, then r²SCAN+rVV10, then PBEsol, with the search for lower states, in our DFT code, 9 runs (109 atoms): 248 to 510 s each on 8 vCPUs (AMD EPYC, AMD EPYC 9755).", "single points in HSE06, then DD-PBE0, with the search for lower states, in our DFT code, 7 runs (109 atoms): 32 to 56 s each on one H200.", "relaxations of the film with the guest taken out, in r²SCAN at the searches' cutoff, in our DFT code, 3 runs (108 atoms): 384 to 551 s each on 4 vCPUs (AMD EPYC, AMD EPYC 9755).", "a stretch of the search for hops, in r²SCAN at the searches' cutoff, in our DFT code (109 atoms): 934 s on one H100.", "single points in HSE06, then DD-PBE0, with the search for lower states, in our DFT code, 2 runs (109 atoms): 38 to 57 s each on one H100."]}